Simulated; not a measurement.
{"formula": "C10H16BrN3", "space_group": "Cc", "property": "band gap under pressure", "method": {"name": "r²SCAN+rVV10, from cells of slightly less and more volume with the shape and atoms relaxed, at 0 K", "program": "dft", "known_error": "In our tests of r²SCAN on nine mostly stiff crystals without moments, the gap's dE/d ln V was on average 1.0 eV from the measured one and its dE/dP 7 meV per GPa, though a soft crystal's error per GPa can be many times that."}, "notes": ["Its molecules, chains or layers are only weakly bound to one another, so the modulus, and any slope per GPa, is rough.", "The remaining notes are on the crystal's structure and ground state.", "In a crystal of molecules, the gap in r²SCAN+rVV10 was typically 35 to 45% narrower than by G₀W₀ in our tests."], "caution": "Some of these results are doubtful; see the notes after them.", "structure": {"cell": {"a": 10.169, "b": 11.779, "c": 10.255, "beta": 109.04}, "sites": [["C", "4a", 0, 0.0032, 0], ["C", "4a", 0.0214, 0.1658, 0.8118], ["C", "4a", 0.1217, 0.0672, 0.0294], ["C", "4a", 0.1308, 0.1489, 0.9339], ["C", "4a", 0.2275, 0.1231, 0.2798], ["C", "4a", 0.2398, 0.0497, 0.1615], ["C", "4a", 0.3538, 0.1082, 0.4078], ["C", "4a", 0.3899, 0.4795, 0.3787], ["C", "4a", 0.4005, 0.3986, 0.284], ["C", "4a", 0.4256, 0.1818, 0.646], ["H", "4a", 0.0314, 0.2281, 0.7376], ["H", "4a", 0.0427, 0.4553, 0.1267], ["H", "4a", 0.0782, 0.3996, 0.2915], ["H", "4a", 0.1333, 0.1, 0.3032], ["H", "4a", 0.2178, 0.2124, 0.2486], ["H", "4a", 0.2258, 0.1983, 0.9549], ["H", "4a", 0.2435, 0.0396, 0.6924], ["H", "4a", 0.2653, 0.2426, 0.4922], ["H", "4a", 0.2959, 0.4699, 0.8577], ["H", "4a", 0.3382, 0.0697, 0.1447], ["H", "4a", 0.318, 0.3057, 0.7041], ["H", "4a", 0.3155, 0.387, 0.1881], ["H", "4a", 0.3597, 0.0202, 0.4435], ["H", "4a", 0.4494, 0.1261, 0.3841], ["H", "4a", 0.4549, 0.2438, 0.8381], ["H", "4a", 0.4925, 0.4392, 0.073], ["N", "4a", 0.0325, 0.3903, 0.188], ["N", "4a", 0.3434, 0.1844, 0.5154], ["N", "4a", 0.4027, 0.2545, 0.7361], ["Br", "4a", 0.0963, 0.368, 0.5387]], "relaxed_in": "r²SCAN+rVV10", "starting_structure": "a measured one from the Crystallography Open Database"}, "values": {"gap_slope_with_pressure_meV_per_GPa": -82.2, "gap_slope_with_log_volume_eV": 0.87, "least_direct_gap_slope_with_log_volume_eV": 0.73, "hydrostatic_bulk_modulus_GPa": 10.6}, "ground_state": {"method": "r²SCAN+rVV10", "program": "dft", "energy_above_hull_meV_per_atom": 100, "band_gap_eV": 4.78, "magnetic_order": "none"}, "notes_on_the_results": {"notes": ["With 2% less and more volume (steps of 0.02 in ln V), and the shape and atoms relaxed, the pressure changes by +0.23 and −0.20 GPa, which is a bulk modulus of 10.6 GPa. Each 1% of volume changes a by 0.60%, b by 0.28% and c by 0.29%, and the angles too.", "The r²SCAN+rVV10 gap changes by −18 meV when squeezed and by +16 meV when stretched, so dE/d ln V is 0.87 eV and dE/dP is −82.2 meV per GPa.", "The least direct gap changes by −15 meV when squeezed and by +14 meV when stretched, so its dE/d ln V is 0.73 eV and its dE/dP is −69.1 meV per GPa.", "A slope of under 1 eV in the volume is within the method's error, so even its sign is unsure."]}, "run_times": {"this_property": ["r²SCAN+rVV10 relaxation in a fixed cell, 9 runs (60 atoms, 96 k-points): from 18 s (1 step) to 3.8 min (8 steps) on 16 vCPUs, summing to 16 min.", "r²SCAN+rVV10 single point with band energies, 3 runs (60 atoms, 18 k-points, bands at 24 k-points): 20 to 23 s each on 16 vCPUs (Intel Xeon), summing to 65 s.", "Together these used 4.6 vCPU-hours."]}}